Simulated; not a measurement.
{"formula": "CsRb3Br4", "space_group": "Cmmm", "property": "refractive index and optical absorption", "method": {"name": "r²SCAN+rVV10 by independent particles, moved to HSE06's gap, without excitons, local fields, phonons or spin–orbit coupling", "program": "dft", "known_error": "In our tests on 54 crystals with direct gaps over 1.2 eV, it missed the refractive index measured below the gap by 3% on average, while Abbe numbers were about a quarter too high, and absorption near the edge was often only half the measured."}, "notes": ["The onsets rest on HSE06's gap, which is too narrow in such halides, and leave out excitons, which lower a real edge and so take back part of that error. In our tests on five, that gap lay from 1.5 eV under the measured edge of absorption to 0.3 above it.", "The remaining notes are on the crystal's structure and ground state.", "The gap of a halide in r²SCAN+rVV10 is typically 25 to 35% too narrow, by our tests."], "caution": "Some of these results are doubtful; see the notes after them.", "structure": {"cell": {"a": 9.838, "b": 13.892, "c": 4.904}, "sites": [["Cs", "2a", 0, 0, 0], ["Rb", "2b", 0.5, 0, 0], ["Rb", "4f", 0.25, 0.25, 0.5], ["Br", "4h", 0.2608, 0, 0.5], ["Br", "4i", 0, 0.2553, 0]], "relaxed_in": "r²SCAN+rVV10", "starting_structure": "a calculated one from the Alexandria database"}, "values": {"refractive_index_at_long_wavelengths": 1.61, "electronic_permittivity": 2.58, "refractive_index_at_589_nm": 1.63, "birefringence_at_long_wavelengths": 0.001, "birefringence_at_589_nm": 0.001, "abbe_number": 38, "onset_of_direct_absorption_at_1_per_μm_eV": 5.52, "onset_above_band_gap_eV": 0.02, "onset_of_direct_absorption_at_10_per_μm_eV": 6.34, "direct_absorption_at_589_nm_per_μm": 0, "efficiency_of_an_ideal_solar_cell_0.5_μm_thick_by_direct_absorption_percent": 0.0}, "ground_state": {"method": "r²SCAN+rVV10", "program": "dft", "energy_above_hull_meV_per_atom": 18, "magnetic_order": "none"}, "notes_on_the_results": {"notes": ["Every transition is moved up by 0.68 eV, which makes the least direct gap 5.50 eV, as in HSE06. That is also its band gap.", "The transition across r²SCAN+rVV10's least direct gap, at Γ, is allowed: its Kane energy 2|p|²/m is 6.06 eV, as a mean over polarisations (5.7 along a, 6.6 along b and 5.9 along c). That is summed over the 3 transitions within about 0.03 eV of the lowest.", "The polarisations' onsets lie close together: their spread, from where one reaches 1 per μm to where all do, is 0.01 eV.", "Up to 12 eV, the mean ε₂, smoothed by 0.1 eV, has peaks of 3.8 at 8.2 eV and 3.9 at 10.4 eV.", "Spin–orbit coupling, which is left out, narrows the least direct gap by 0.18 eV, and may move the onsets by as much."]}, "run_times": {"this_property": ["HSE06 single point (8 atoms, 16 k-points): 8 s on 16 vCPUs (Intel Xeon).", "r²SCAN+rVV10 single point with independent-particle optics (8 atoms, 54 k-points, 88 bands, k·p interpolation between the k-points): 61 s on 4 vCPUs (Intel Xeon).", "r²SCAN+rVV10 single point with independent-particle optics (8 atoms, 54 k-points, 1 k-point for the optics, 30 empty bands): 34 s on 4 vCPUs (Intel Xeon).", "Together these used 8.5 vCPU-minutes."]}}